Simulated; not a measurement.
{"formula": "NdBi2O4Cl", "space_group": "P4/mmm", "property": "relaxed structure and formation energy", "method": {"name": "r²SCAN", "program": "our DFT code", "known_error": "On compounds of trivalent lanthanides with 4f in the core in our tests, it missed measured volumes by 1.5% and five formation enthalpies by 0.1 eV per atom on average. Its competing phases and elements may have used any of our builds. Put on one zero, their energies agreed within 0.13 meV per atom in nine of ten, but about one magnetic run in fifty ended in another state."}, "notes": ["A learned potential took the relaxation's first steps, and DFT finished it. No distortion of lower symmetry was looked for, except any that an order of spins or orbitals brings, so the crystal may be unstable against one.", "The values with spin–orbit coupling rest on a further run, with no atom moved. All the others leave it out. In our tests on four compounds of Pb, formation energies lay 0.12 eV per atom below measured enthalpies on average without the coupling, and 0.03 below with it.", "The hull is built from a list of measured and predicted phases of these elements, in the same method. Most of those were relaxed by a learned potential and then loosely by DFT, which in a few left the potential's cell as it was.", "Our list of phases has no other structure of this formula, so none was compared.", "Nd is calculated as trivalent, with its 4f electrons held in the core, so their moment and levels are left out. Its PAW file is pslibrary's, regenerated with an added f projector that was set by agreement with VASP.", "Holding 4f in the core leaves false steps in formation energy from one lanthanide to the next. In our tests against measurement, and relative to La₂O₃, the sesquioxides in plain r²SCAN are bound too weakly by 0.4 eV for each Pr, 0.25 for Nd and 0.1 for Sm, and too strongly by up to 0.1 for Tb to Er and 0.2 for Tm. Gd's and Lu's, with 4f in the valence, are 0.15 and 0.2 too weak on that scale. The steps are smaller in alloys. The energy above the hull mostly cancels these steps. A frozen 4f shell overstates the lanthanides' contraction. In our r²SCAN tests against measured cells, insulators' volumes were typically 2% too large with Pr or Nd and 1 to 2% too small with Dy to Tm, against 0.5% too large with Y, La or Lu.", "The gap in r²SCAN is typically 20 to 30% too narrow, by our tests.", "With spin–orbit coupling a gap in r²SCAN is usually too narrow, so it needn't be nearer the real one than the gap without.", "Its values with spin–orbit coupling are our DFT code's without it, plus the changes that VASP finds in r²SCAN, since our DFT code can't add it with our PAW files that hold 4f electrons in the core."], "structure": {"cell": {"a": 3.925, "c": 9.087}, "sites": [["Nd", "1a", 0, 0, 0], ["Bi", "2h", 0.5, 0.5, 0.281], ["O", "4i", 0, 0.5, 0.1621], ["Cl", "1b", 0, 0, 0.5]], "relaxed_in": "r²SCAN", "before_relaxation": {"source": "a measured one from the Crystallography Open Database", "space_group": "P4/mmm", "cell": {"a": 3.908, "c": 8.988}, "sites": [["Nd", "1a", 0, 0, 0], ["Bi", "2h", 0.5, 0.5, 0.2845], ["O", "4i", 0, 0.5, 0.164], ["Cl", "1b", 0, 0, 0.5]]}}, "values": {"formation_energy_eV_per_atom": -2.168, "energy_above_hull_meV_per_atom": 0, "band_gap_eV": 1.73, "gap_is_direct": false, "least_direct_gap_eV": 2.05, "density_g_per_cm3": 7.85, "volume_Å3_per_atom": 17.5, "magnetic_order_without_4f_moments": "none", "formation_energy_with_spin_orbit_eV_per_atom": -2.076, "band_gap_with_spin_orbit_eV": 1.59, "least_direct_gap_with_spin_orbit_eV": 1.92, "dimensions_of_bonding": 3, "is_polar": false, "nearest_neighbours_Å": {"Bi–O": 2.24, "Nd–O": 2.45, "Bi–Cl": 3.42}, "neighbours": {"Nd": "8 O at 2.45 Å [NdO₈ cube]", "Bi": "4 O at 2.24 Å and 4 Cl at 3.42 Å", "O": "2 Bi at 2.24 Å and 2 Nd at 2.45 Å", "Cl": "8 Bi at 3.42 Å"}, "shortest_distances_of_other_pairs_Å": {"Nd–Bi": 3.77, "Nd–Nd": 3.93, "Bi–Bi": 3.93}, "lowest_mixture_of_other_formulas": [{"formula": "Nd3Bi5O12", "space_group": "I-43m", "share_of_atoms": 0.486, "formation_energy_eV_per_atom": -2.226, "structure_is_by_analogy": true}, {"formula": "Bi4O5Cl2", "space_group": "P2_1", "share_of_atoms": 0.306, "formation_energy_eV_per_atom": -1.378, "structure_is_by_analogy": true}, {"formula": "Nd3BiO4Cl4", "space_group": "Pmm2", "share_of_atoms": 0.208, "formation_energy_eV_per_atom": -2.909, "structure_is_from": "our own calculations"}], "energy_above_that_mixture_meV_per_atom": -59}, "measured": ["Measured at an unlisted temperature: a = 3.908 Å and c = 8.988 Å (Schmidt et al., Zeitschrift für anorganische und allgemeine Chemie 626, 125, 2000; COD 1526488). The relaxed volume is 2.0% larger. In the measured cell, the relaxed fractional coordinates put every atom within 0.04 Å of its measured place.", "Measured: volume 17.16 Å³/atom (diffraction)."], "notes_on_the_results": {"notes": ["Through its 8 O, Nd shares edges with 4 Nd and 8 Bi. Through its 4 O and 4 Cl, Bi shares faces with 5 Bi, edges with 4 Nd and 4 Bi, and corners with 8 Bi.", "The formation energy is relative to double hcp Nd, rhombohedral Bi, O₂ molecules and Cl₂ molecules.", "The relaxed crystal is itself among the listed phases, one from the Materials Project, and the Materials Project or the COD lists a sample in its space group.", "No moments survive from a start with parallel spins.", "The band gap is indirect, from R to Γ. The least direct gap lies at Γ.", "In VASP's r²SCAN, the gap with spin–orbit coupling is 1.57 eV, against 1.72 eV without it. Its band edges weren't searched for again with spin–orbit coupling, so its gap with that may be too wide."]}, "run_times": {"relaxation_and_ground_state": ["Our DFT code, r²SCAN single point (8 atoms, 64 k-points, spin-polarised): 8 s on 4 vCPUs (AMD EPYC).", "Our DFT code, r²SCAN relaxation, 2 runs (8 atoms): 8 s (64 k-points, 6 steps) and 9 s (256 k-points, 2 steps) on 4 vCPUs (AMD EPYC).", "Our DFT code, r²SCAN single point with band energies, 2 runs (8 atoms, 64 k-points): 6 s (bands at 21 k-points) and 8 s (bands at 63 k-points) on 4 vCPUs (AMD EPYC)."]}}